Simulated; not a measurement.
{"formula": "ScPaGe2O8", "space_group": "I-4m2", "property": "effective masses", "method": {"name": "r²SCAN without spin–orbit coupling or phonons, as the bare bands' conductivity masses, averaged over each edge's carriers at 300 K", "program": "The DFT code and BoltzTraP2 26.3.1"}, "notes": ["A carrier's mass is the harmonic mean over directions.", "The distance to the next band is the least at one k-point, among the states within 0.1 eV of the edge.", "Values are capped at 50 mₑ. A heavier mass is only rough, and the interpolation's noise can make it far too light.", "In reality an actinide's 5f bands are much changed by spin–orbit coupling and by correlation, which are left out, so the figures for any edge that is made of them are only a rough guide.", "Coordinates of k are in the reciprocal axes of the conventional cell.", "The remaining notes are on the crystal's structure and ground state.", "Few compounds of Pa have been made, so a missing competing phase is likelier than usual.", "Where empty 5f levels set the gap, that in r²SCAN can be far narrower than a hybrid functional's, and we haven't tested it against measurement.", "With spin–orbit coupling a gap in r²SCAN is usually too narrow, so it needn't be nearer the real one than the gap without."], "caution": "Some of these results are doubtful; see the notes after them.", "values": {"electron_mass_mₑ": 35, "electron_masses_by_direction_mₑ": {"in the ab plane": "over 50", "along c": 17}, "electron_density_of_states_mass_mₑ": 32, "effective_density_of_conduction_states_at_300_K_per_cm3": 4.6e+21, "conduction_bottom_at": "zone-boundary point k = (0.5, 0.5, 0.5)", "distance_to_the_next_conduction_band_eV": 0.0, "hole_mass_mₑ": 1.9, "hole_masses_by_direction_mₑ": {"in the ab plane": 1.3, "along c": 10}, "hole_density_of_states_mass_mₑ": 8.9, "effective_density_of_valence_states_at_300_K_per_cm3": 6.6e+20, "valence_top_at": "zone-boundary point k = (0.5, 0, 0.5)", "distance_to_the_next_valence_band_eV": 0.0}, "structure": {"cell": {"a": 6.847, "c": 6.383}, "sites": [["Sc", "2a", 0, 0, 0], ["Pa", "2c", 0, 0.5, 0.25], ["Ge", "2b", 0, 0, 0.5], ["Ge", "2d", 0, 0.5, 0.75], ["O", "8i", 0.1853, 0, 0.6864], ["O", "8i", 0.3099, 0, 0.0651]], "relaxed_in": "r²SCAN", "starting_structure": "a calculated one from the Alexandria database"}, "ground_state": {"method": "r²SCAN", "program": "dft", "energy_above_hull_meV_per_atom": 41, "magnetic_order": "none"}, "notes_on_the_results": {"notes": ["Electrons, whose edge lies at the zone-boundary point k = (0.5, 0.5, 0.5): 76 mₑ in the ab plane and 16.9 along c, with a harmonic mean of 35.2. Their density-of-states mass, with all bands and valleys, is 32.2 mₑ. At the edge's own wavevector, the next band lies 0.12 eV higher. Among the states within 0.1 eV of the edge, that vertical distance falls to zero.", "HSE06 puts the conduction bottom at Γ, so the electrons' masses may differ from these."], "on_the_method": {"known_error": "We have no test on bands as narrow as its electrons', whose masses depend strongly on the functional, and whose real carriers often hop as small polarons."}}, "run_times": {"this_property": ["r²SCAN single point with band energies (12 atoms, 4×4×4 k-mesh, bands at 40 k-points): 16 s on 4 vCPUs (Intel Xeon).", "r²SCAN single point with band energies, 5 runs (12 atoms, 4×4×4 k-mesh): from 11 s (bands at 237 k-points) to 24 s (bands at 320 k-points) on 16 vCPUs, summing to 81 s.", "BoltzTraP2, band interpolation and Boltzmann transport (12 atoms, 11 bands, 744 irreducible k-points): 26 s on 4 vCPUs (AMD EPYC).", "Together these used 24 vCPU-minutes."]}}